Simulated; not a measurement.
{"material": "amorphous Ge₃₇Se₆₃", "family": "infrared chalcogenide glasses", "design": {"base": "Se", "second": "Ge", "second_percent": 37, "third": null, "third_percent": 0, "fourth": null, "fourth_percent": 0}, "nominal_atomic_percent": {"Ge": 37.0, "Se": 63.0}, "method": "A learned potential (a NEP) cooled 6 melts of about 100 atoms (starting temperature 1200 K) at 0.7 K/ps, under 0.3 GPa, and another, PET-MAD, annealed them. r²SCAN+rVV10 then relaxed each glass's atoms and volume at 0 K. The melts were cooled under a load, which was chosen to bring six trial glasses near their measured densities. So fast a quench leaves more disorder than a real glass has, and the composition may really crystallise or unmix. VASP then calculated the cells in r²SCAN+rVV10 at one k-point, without spin. A cell counts as relaxed if no force is over 0.15 eV/Å. A learned potential proposes how the ions follow a strain or a field, and directions in which it slides are pinned. That can leave one cell's modulus a fifth too high. The moduli are Voigt's averages, an upper bound. Neighbours are counted within 0.4 Å of the sum of their covalent radii but not across four-membered rings, and their means are over the atoms. The mean bond length averages each kind of bond's median. The formation energy is from the elements' crystals and molecules, whose runs had their own cutoff and k-meshes, with no correction. The electrons' responses are plain r²SCAN's. The spectrum is of independent electrons on a finer mesh, with the empty bands raised by HSE06's shift. Tauc's line is fitted where α is 100,000 to 400,000 per cm. The index is at 1550 nm, from that spectrum alone. The index leaves out the defects' absorption, below the Tauc gap or under 0.25 eV in r²SCAN. A nearly gapless cell's index can be a fifth from the others'.", "check_against_measurements": {"summary": "Against measurements on chalcogenide films and glasses, this method's mean error, and its root-mean-square error in a change, were: density 3% low and 4% (32 cases, and 1 with no value); Young's modulus 14% low and 20% (32 cases); index 7% high and 11% (18 cases); dielectric constant κ 4% high and 24% (8 cases, and 2 with no value); Tauc gap 22% low and 29% (27 cases). Over amorphous materials of all sorts, they were 1% high and 2% for 50 bond lengths, and 1% high and 13% for 53 coordination numbers. Between like materials the Tauc gap did no better than predicting no change. There were too few cases to judge dielectric constant κ. No formation energy or thermal conductivity was compared.", "properties": {"density": {"bar": "met", "least_change_taken_as_resolved": "10%"}, "Young's modulus": {"bar": "missed, with an error in a change of 20%, against a bar of 13% and 44% for predicting no change", "least_change_taken_as_resolved": "22%"}, "refractive index": {"bar": "missed, with an error in a change of 11%, against a bar of 3.5% and 22% for predicting no change", "least_change_taken_as_resolved": "13%"}, "mean bond length": {"bar": "missed, with an error in a change of 2.7% among films, against a bar of 2% and 22% for predicting no change", "least_change_taken_as_resolved": "4%"}, "mean coordination number": {"bar": "missed, with an error in a change of 13% (15% among films), against a bar of 10% and 69% for predicting no change", "least_change_taken_as_resolved": "17%"}}, "failed": {"Tauc gap, between like materials": "an error in a change of 29%, against a bar of 9% and 24% for predicting no change"}}, "remarks": ["Tauc's line is fitted to the cells' mean r²SCAN spectrum of independent electrons, raised by that much, where α is 100,000 to 400,000 cm⁻¹."], "density_g_per_cm3": {"mean": 4.328, "standard_error": 0.035, "cells": 6}, "youngs_modulus_gpa": {"mean": 19.196, "standard_error": 0.637, "cells": 6}, "refractive_index": {"mean": 2.661, "standard_error": 0.036, "cells": 4}, "static_dielectric_constant": {"mean": 10.95, "standard_error": 0.314, "cells": 4}, "tauc_gap_ev": {"mean": 1.338, "standard_error": 0.064, "cells": 4}, "mean_coordination": {"mean": 2.71, "standard_error": 0.004, "cells": 6}, "mean_bond_length_angstrom": {"mean": 2.393, "standard_error": 0.001, "cells": 6}, "formation_energy_ev_per_atom": {"mean": -0.192, "standard_error": 0.002, "cells": 6}, "reuss_lower_bound_on_youngs_modulus_gpa": 16.296, "neighbours": {"Ge": {"Ge": {"number": 0.072, "median_distance_angstrom": 2.534}, "Se": {"number": 3.617, "median_distance_angstrom": 2.392}}, "Se": {"Ge": {"number": 2.124, "median_distance_angstrom": 2.392}}}, "spectrum": {"note": "Near and below the gap it includes the defect states that so fast a quench leaves.", "photon_energy_ev": [0.3, 0.8, 1.3, 1.8, 2.3, 2.8, 3.3, 3.8, 4.3], "epsilon_2": [0.0, 0.0, 0.062, 1.028, 2.626, 4.106, 5.152, 5.932, 6.988]}, "notes_on_the_results": {"remarks": ["HSE06's highest filled and lowest empty levels at Γ, which may be a defect's, lie 1.42, 1.37, 1.70, 1.24 eV apart in the cells. It puts the six levels on each side of the gap 0.50 eV further apart, on average, than r²SCAN does.", "The cells' own indices are 2.682, 2.697, 2.552, 2.712, and those cells' mean density is 4.329 g/cm³."]}, "run_times": ["melt and quench on a learned NEP in LAMMPS, and an anneal on PET-MAD-S 1.6, 6 runs (100 atoms): 695 to 2,226 s each on 4 vCPUs (AMD EPYC, Intel Xeon).", "r²SCAN+rVV10 relaxation in VASP, 6 runs (100 atoms): 314 to 1,450 s each on 16 vCPUs (AMD EPYC, Intel Xeon).", "r²SCAN response to a field in VASP, 4 runs (100 atoms): 1,008 to 1,135 s each on 16 vCPUs (Intel Xeon).", "r²SCAN+rVV10 force constants in VASP, 4 runs (100 atoms): 441 to 494 s each on 16 vCPUs (AMD EPYC, Intel Xeon).", "r²SCAN+rVV10 elastic constants in VASP, 6 runs (100 atoms): 695 to 1,020 s each on 16 vCPUs (AMD EPYC, Intel Xeon).", "HSE06 levels in VASP, 4 runs (100 atoms): 159 to 249 s each on 16 vCPUs (AMD EPYC, Intel Xeon).", "r²SCAN optical spectrum in VASP, 4 runs (100 atoms): 367 to 663 s each on 16 vCPUs (AMD EPYC, Intel Xeon)."]}